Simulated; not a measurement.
{"formula": "LaRhIrGe2", "space_group": "I-4m2", "property": "Bader charges", "method": {"name": "r²SCAN, with Bader's analysis of the density", "program": "our DFT code", "known_error": "In our tests on over 100 crystals, our DFT code's and VASP's mean charges of an element differed by 0.01 e in the median, and by about 0.3 e at most, in perchlorates, where our DFT code's match a calculation with all the electrons."}, "notes": ["A Bader charge is not an oxidation state: in a salt it's usually smaller, and in an alloy it also counts how the atoms share the space.", "Our own script averages the atoms' charges, and gives any maximum of the density on a bond between two like atoms of a non-metal or metalloid to those atoms.", "Electrons between the atoms, as in an electride, count as an atom's unless the density has a maximum there.", "The values leave out spin–orbit coupling."], "structure": {"cell": {"a": 4.189, "c": 10.66}, "sites": [["La", "2a", 0, 0, 0], ["Rh", "2c", 0, 0.5, 0.25], ["Ir", "2d", 0, 0.5, 0.75], ["Ge", "4e", 0, 0, 0.3721]], "relaxed_in": "r²SCAN", "starting_structure": "a calculated one from the Alexandria database"}, "values": {"mean_charges_e": {"La": 1.58, "Rh": -0.56, "Ir": -0.96, "Ge": -0.03}, "mean_basin_volumes_Å3": {"La": 21.0, "Rh": 18.3, "Ir": 21.2, "Ge": 16.5}}, "ground_state": {"method": "r²SCAN", "program": "our DFT code", "energy_above_hull_meV_per_atom": 2, "magnetic_order": "none"}, "run_times": {"this_property": ["Our DFT code, r²SCAN single point with Bader charges (5 atoms, 972 k-points): 21 s on 4 vCPUs (AMD EPYC)."]}}